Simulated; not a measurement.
{"formula": "Ba2ZnPaS5", "space_group": "Cmc2_1", "property": "magnetic ground state among collinear orders", "method": {"name": "r²SCAN+rVV10", "program": "dft", "known_error": "On compounds of Ce, Yb and the actinides in our tests, it told rightly whether a magnet has a net moment or is an antiferromagnet in 29 of 41, and gave moments to 30 of 43 that have no magnetic order. Its competing phases and elements may have used any of our builds. Put on one zero, their energies agreed within 0.13 meV per atom in nine of ten, but about one magnetic run in fifty ended in another state."}, "notes": ["The moments are spins alone, and a site's is that within a sphere whose radius is about 0.4 of its atom's shortest bond.", "The values with spin–orbit coupling rest on a further run, with no atom moved and the spins started along c. All the others leave it out.", "Few compounds of Pa have been made, so a missing competing phase is likelier than usual.", "A partly filled 5f shell has several states in r²SCAN, and a calculation can end in one that is up to 0.1 eV per atom above the lowest, with another gap and another ranking of the magnetic orders.", "The moments on protactinium are the spins alone, without the orbital moment, which opposes the spin and is usually as large or larger. The real moments on protactinium, and their order, may be quite different, or they may vanish.", "The fillings of the 5f orbitals in these states weren't compared, so some of the difference between them may not be a coupling of the spins.", "r²SCAN puts the filled 5f levels of protactinium too high and the empty ones too low, so the real gap may be much wider than r²SCAN's.", "The ground state's band edges weren't searched for again with spin–orbit coupling, so its gap with that may be too wide. The ground state's two gaps alone don't show whether spin–orbit coupling has inverted the bands.", "With spin–orbit coupling a gap in r²SCAN+rVV10 is usually too narrow, unless the bands are inverted, so it needn't be nearer the real one than the gap without."], "caution": "Some of these results are doubtful; see the notes after them.", "structure": {"cell": {"a": 4.145, "b": 17.796, "c": 12.811}, "sites": [["Ba", "4a", 0, 0.1114, 0], ["Ba", "4a", 0, 0.1228, 0.3601], ["Zn", "4a", 0, 0.4475, 0.255], ["Pa", "4a", 0, 0.1991, 0.6669], ["S", "4a", 0, 0.0444, 0.6615], ["S", "4a", 0, 0.2955, 0.0259], ["S", "4a", 0, 0.3115, 0.3119], ["S", "4a", 0, 0.3481, 0.678], ["S", "4a", 0, 0.4978, 0.9137]], "relaxed_in": "r²SCAN+rVV10", "starting_structure": "a calculated one from the Alexandria database"}, "values": {"magnetic_order": "antiferromagnetic", "kind_of_order_is_decided_in_this_method": true, "net_moment_μB_per_formula_unit": 0.0, "site_moments_μB": {"Pa": [0.9, -0.9]}, "with_spin_orbit": {"sizes_of_spin_moments_μB": {"Pa": 0.82}}, "without_it_on_the_same_k_points": {"sizes_of_spin_moments_μB": {"Pa": 0.9}}, "list_of_orders": [{"order": "the ground state's order (spins opposed in all of the Pa–Pa pairs at 4.07 Å, half at 7.00 Å and half at 9.12 Å)", "energy_meV_per_magnetic_atom": -24}, {"order": "spins opposed in none of the Pa–Pa pairs at 4.07 Å, half at 7.00 Å and all at 9.12 Å (0.7 μB on Pa)", "energy_meV_per_magnetic_atom": -1.4}, {"order": "spins opposed in none of the Pa–Pa pairs at 4.07 Å, half at 7.00 Å and none at 9.12 Å (0.7 μB on Pa)", "energy_meV_per_magnetic_atom": -1.1}, {"order": "spins opposed in none of the Pa–Pa pairs at 4.07 Å, all at 7.00 Å and none at 9.12 Å (0.7 μB on Pa)", "energy_meV_per_magnetic_atom": -1.1}, {"order": "parallel spins (0.7 μB on Pa)", "energy_meV_per_magnetic_atom": 0}]}, "ground_state": {"method": "r²SCAN+rVV10", "program": "dft", "energy_above_hull_meV_per_atom": 14}, "notes_on_the_results": {"notes": ["By their coarse meshes of k-points, the list's energies can be several meV off.", "Spins are opposed in all of the Pa–Pa pairs at 4.15 Å. The spins form (110) layers 1.6 to 2.4 Å apart, two up and two down.", "This is the lowest state found from eight collinear starts. The list's distances and energies, per Pa, are from rougher runs with fewer k-points, on the structure relaxed from parallel spins. With the two compared states relaxed and with the full k-points, this state lies 60 meV per Pa below parallel spins. The list leaves out further states, from −0.7 up. In the list, the states at −1.1 and 0 are metals.", "This order ends lower than in the list, after a relaxation that strains the crystal by up to 1.7% and shifts atoms by up to 0.06 Å."]}}